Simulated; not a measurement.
{"formula": "LaTaO4", "space_group": "Cmc2_1", "property": "point defect", "of": {"defect": "F on O's site", "site": ["O", "4a", 0, 0.3367, 0.7804]}, "method": {"name": "r²SCAN supercell at one k-point, searched from several starting structures in PBEsol, corrected for its size, and set against HSE06's band edges, with the energies of the states that are stable or nearly so from a larger supercell of 120 atoms", "program": "VASP 6.6.1, with our DFT code for the band edges and the permittivity, and pydefect 0.10.1 for the correction", "known_error": "Twenty donors' levels were 0.15 eV from measured ones on average, but the seven deeper than 0.1 eV were 0.4 off and the worst 1.4; formation energies were 0.5 eV off for Schottky and Frenkel pairs, nearly all in halides, and a like calculation of neutral oxygen vacancies was 0.8 eV off; those tests had no larger supercell."}, "notes": ["Only the nearest neighbours are listed, so longer bonds may be left out. An element's sites are numbered in the order in which the structure lists them. In such a compound of Ta, HSE06's gap may be too wide as well as too narrow, and the levels' depths err with it. The edges' error also passes into the formation energies of charged states, and of those with a shallow or localised carrier.", "The remaining notes are on the crystal's structure and ground state.", "In a wide-gap oxide of Ti, V, Nb, Ta, Mo or W, the gap in r²SCAN is typically 0 to 15% below the measured edge of absorption, by our tests."], "caution": "Some of these results are doubtful; see the notes after them.", "values": {"host_band_gap_eV": 4.91, "stable_charges": [1, 0], "further_charges_may_be_stable": true, "transition_levels": [{"charges": "+1/0", "above_valence_band_eV": null, "below_conduction_band_eV": null}], "formation_energy_with_fermi_level_at_valence_band_top_eV": {"+1": -3.59, "0": null}, "formation_energy_with_fermi_level_in_mid_gap_eV": -1.13, "growth_for_these_energies": {"favours_the_defect": "most", "chemical_potentials_from_elements_at_0_K_eV": {"F": -4.89, "O": -4.44}, "in_equilibrium_with": ["elemental Ta", "solid LaF₃ from the Materials Project", "solid La₂Ta₂O₇F₂ (structure by analogy)"]}, "unpaired_electrons": {"+1": 0, "0": 1}}, "structure": {"cell": {"a": 3.952, "b": 14.707, "c": 5.649}, "sites": [["La", "4a", 0, 0.1712, 0], ["Ta", "4a", 0, 0.4148, 0.0473], ["O", "4a", 0, 0.0865, 0.5801], ["O", "4a", 0, 0.301, 0.2536], ["O", "4a", 0, 0.3367, 0.7804], ["O", "4a", 0, 0.4692, 0.3901]], "relaxed_in": "r²SCAN", "starting_structure": "a measured one from the Crystallography Open Database"}, "ground_state": {"method": "r²SCAN", "program": "our DFT code", "energy_above_hull_meV_per_atom": 0, "magnetic_order": "none"}, "notes_on_the_results": {"notes": ["The perfect crystal gains by a distortion that a defect or a carrier set off in another calculation, so it is probably unstable at 0 K, and these numbers are for the undistorted form.", "Charges from +1 to −1 were calculated, in a supercell of 60 atoms whose images lie 9.5 Å apart. There, at one mean-value k-point, away from Γ, VASP relaxed 23 defect structures with PBEsol, and then, with r²SCAN, the best at each charge that the defect held. A relaxation stops, often at its first step in the second functional, once it is predicted to gain under 4 meV more in the first or 8 meV in the second, and that gain is counted. One that runs out of steps may have up to 50 meV left. The size correction (after Kumagai and Oba) uses a static permittivity of 27 to 67 by axis. Each of three sites of O had its own search through the charges. The numbers here are for the site O3, on which the defect costs least in r²SCAN, to within 0.05 eV, at a charge of 0. Of the four sites that O has, only three were calculated.", "Aligned by the mean electrostatic potential, HSE06's valence-band top lies 0.69 eV below r²SCAN's, and its conduction-band bottom 0.35 eV above r²SCAN's, whose gap is 3.87 eV with the supercell's settings. These values leave out spin–orbit coupling, which narrows the ground state's gap by 0.05 eV. Unless it is said below, a deep level stays put while those edges move, so its depth changes by that edge's shift.", "With r²SCAN, VASP also relaxed the states that are stable or nearly so in a larger supercell, of 120 atoms whose images lie 12.3 Å apart, and corrected them likewise. That changed their energies by −0.02 eV at +1 and −0.04 eV at 0 with the electron trapped. The results include those changes, while the structures, the relaxation that follows a capture and any other state's energy are the first cell's. Counting from the valence-band top, the first cell alone gave (+1/0) at 4.46 eV. Not all of that is settled.", "It isn't known whether the defect can turn negative.", "At a charge of +1, it has 1 Ta at 2.10 Å and 2 La at 2.56 Å, where O had 1 Ta at 1.90 Å and 2 La at 2.54 Å. At a charge of 0 the defect has the localised electron. 48% of its orbital is on one Ta, with 26% in all on three more Ta nearby. The first Ta's 5 bonds to O, of 1.90 to 2.00 Å, lengthen by between 0.01 and 0.07 Å, and its bond to F, of 2.10 Å, lengthens by 0.02 Å.", "The following capture's numbers are only for information, and aren't settled, since the energy of one of its two charges isn't. At a charge of 0 the defect can capture a hole from the valence-band top, which frees 4.44 eV. The atoms then move, by 1.8 amu^½ Å in mass-weighted distance, and give 0.83 eV to phonons, so the emission peaks at 3.61 eV. Of that relaxation, 0.36 eV is the correction for the cell's size, mostly for the ions' polarisation beyond it. The motion and its forces are only those within the cell. By the forces that set off that motion, the phonons' mean energy is 90 meV, and so the Huang–Rhys factor is 9.2. That makes the band 0.64 eV wide at half its height in the cold, and 0.66 eV at 300 K. The two states' parabolas cross 3.9 eV up, which is the classical barrier to capture without light. Any error in HSE06's gap passes into these energies.", "At a charge of −1 the extra electrons spread widely from each of the search's usual starting structures that settled in PBEsol, whose conduction band lies too low. So three distorted starting structures were relaxed again at a k-point where that band lies 0.11 eV higher. None gave a settled structure with those electrons localised in the gap. A DX centre isn't ruled out.", "The levels on the other sites are only for information, and are from r²SCAN's energies in the first supercell, counted from HSE06's valence-band top. On O4 it costs 0.12 eV more in mid-gap, and has (+1/0) at 4.57 eV. On O1 it costs 0.15 eV more in mid-gap, and has (+1/0) shallow, about 0.01 eV from the conduction-band bottom by a hydrogen-like model.", "At a charge of 0 the electron is loosely trapped. In our tests such ones came out up to 1.1 eV deeper than in HSE06, so that charge's energy and levels aren't settled.", "These numbers aren't settled, and are only for information. With the Fermi level at the valence-band top, the formation energy came out at 0.85 eV at a charge of 0. A localised carrier's energy is from an orbital of the distorted cell without it, and moves with its band edge from r²SCAN to HSE06. Counted from the valence-band top, the runs put the level (+1/0) at 4.44 eV.", "F₂ and O₂ are taken as no richer than at 1000 K and 1 bar, and all else is at 0 K. With the Fermi level less than 3.59 eV above the valence-band top its energy is below zero, so it would form until it had pushed the Fermi level back.", "Another form of this crystal is 5 meV per atom lower, so this one may be unstable to a distortion that this supercell can't hold."]}, "run_times": {"this_property": ["Our DFT code, HSE06 single point with band energies (12 atoms, 36 k-points, bands at 6 k-points): 65 s on 16 vCPUs (AMD EPYC).", "Our DFT code, r²SCAN single point with band energies (12 atoms, 135 k-points, bands at 4 k-points): 10 s on 4 vCPUs (AMD EPYC).", "Our DFT code, r²SCAN DFPT Γ-point phonons, permittivity and Born charges with their ground state (12 atoms, 48 k-points, further k-points of its own for the field's response): 23 s on 16 vCPUs (AMD EPYC).", "pydefect, finite-size charge corrections, 32 runs: 2 to 5 s each on 4 vCPUs (AMD EPYC), summing to 90 s.", "Its runs, timed or not, include those on the perfect crystal, and any on an element, but not those behind its hull of competing phases."]}}